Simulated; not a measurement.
{"formula": "C4H14Br2N2NiO6", "space_group": "P2_1/c", "property": "band gap", "method": {"name": "HSE06, without phonons or spin–orbit coupling", "program": "dft", "known_error": "In our tests on 44 magnetic insulators of 3d metals, HSE06 missed the measured gap, mostly an edge of absorption, by 0.7 eV on average, and was usually too wide."}, "notes": ["The least direct gap is taken within one spin.", "HSE06's band edges were sought on its k-mesh, at points where the ground state's bands lie at or near their edges, and where its own levels pointed to a narrower gap. So a place that symmetry doesn't fix is usually taken from those bands, and is only rough.", "Excitations within a partly filled d shell can absorb light far below this gap.", "Coordinates of k are in the reciprocal axes of the conventional cell.", "The remaining notes are on the crystal's structure and ground state.", "r²SCAN+U+rVV10 can choose the wrong magnetic order, or give one to a crystal that really has none."], "caution": "The crystal's structure or ground state is in some doubt; see the notes after the results.", "structure": {"cell": {"a": 11.769, "b": 5.859, "c": 8.673, "beta": 111.3}, "sites": [["N", "4e", 0.3674, 0.2148, 0.9547], ["H", "4e", 0.0701, 0.6691, 0.1866], ["H", "4e", 0.1854, 0.7175, 0.1335], ["H", "4e", 0.2597, 0.1823, 0.7033], ["H", "4e", 0.2758, 0.0359, 0.2805], ["H", "4e", 0.3523, 0.0595, 1.0005], ["H", "4e", 0.3854, 0.1634, 0.5471], ["H", "4e", 0.4446, 0.205, 0.9247], ["Ni", "2a", 0, 0, 0], ["C", "4e", 0.1421, 0.2545, 0.8328], ["C", "4e", 0.262, 0.2127, 0.308], ["O", "4e", 0.0485, 0.1534, 0.2312], ["O", "4e", 0.0969, 0.7091, 0.0952], ["O", "4e", 0.1453, 0.1296, 0.9523], ["Br", "4e", 0.389, 0.7006, 0.158]], "relaxed_in": "r²SCAN+U+rVV10 (U = 2.4 eV on Ni)", "starting_structure": "a measured one from the Crystallography Open Database"}, "values": {"band_gap_eV": 5.91, "gap_type": "between opposite spins", "valence_top_at": "near k = (0.5, 0.34, −0.02)", "conduction_bottom_at": "near k = (0.33, 0, 0.33)", "least_direct_gap_eV": 5.95, "least_direct_gap_at": "near k = (0.5, 0.25, 0)", "sizes_of_the_largest_moments_within_atomic_spheres_μB": {"Ni": 1.75}}, "ground_state": {"method": "r²SCAN+U+rVV10", "program": "dft", "energy_above_hull_meV_per_atom": 84, "band_gap_eV": 4.63, "magnetic_order": "ferromagnetic", "kind_of_order_is_decided_in_this_method": false}, "notes_on_the_results": {"notes": ["The valence top is in the majority spin, and the conduction bottom in the other.", "The remaining notes are on the crystal's structure and ground state.", "The magnetic order is undecided, since the lowest states are too close to rank with confidence."]}, "run_times": {"this_property": ["HSE06 single point with band energies (58 atoms, 12 k-points, bands at 9 k-points, spin-polarised): 91 s on 16 vCPUs (Intel Xeon)."]}}